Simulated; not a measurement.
{"formula": "Zr2MoCo", "space_group": "P4/mmm", "property": "magnetocrystalline anisotropy and orbital moments", "method": {"name": "r²SCAN with spin–orbit coupling, in the projected form, by second variation, summed by tetrahedra", "program": "dft", "known_error": "On 20 ferromagnetic metals in our tests, given their measured structures and orders, it had the measured easy direction for 16 and the anisotropy constant within a factor of two for 10, but another order can reverse its sign. r²SCAN has no unique form for spins that can tilt. On 60 random magnets with small cells, in the DFT code but with smearing, older PAW data and coarser k-meshes, the spin–orbit part in its multicollinear form, which we trust less, differed from the projected form's by a median of 21%, and had the other sign for 6. In the projected form, second variation came within 10% of self-consistent runs for 56 of the 58 of those that had both."}, "notes": ["The anisotropy is for 0 K, and includes the dipolar energy. We haven't tested the orbital moments against measurements.", "The remaining notes are on the crystal's structure and ground state.", "r²SCAN puts the magnetic metals Cr, Fe and Co too low in energy beside many of their compounds, so one that has been made can seem unstable, most of all where that element is among its competing phases.", "r²SCAN can give a metal moments that are too large, or that the real one lacks, and can choose the wrong order."], "structure": {"cell": {"a": 3.286, "c": 6.511}, "sites": [["Zr", "2g", 0, 0, 0.2537], ["Mo", "1c", 0.5, 0.5, 0], ["Co", "1d", 0.5, 0.5, 0.5]], "relaxed_in": "r²SCAN", "starting_structure": "a calculated one from the Alexandria database"}, "values": {"anisotropy_constant_MJ_per_m3": -0.08, "anisotropy_energy_meV_per_magnetic_atom": -0.035, "easy_plane_at_right_angles_to": "c", "direction_is_clear_of_the_k_point_error": true, "orbital_moments_μB": {"spins along c": {"Zr": -0.007, "Co": 0.059}, "spins along a": {"Zr": -0.009, "Co": 0.058}}}, "ground_state": {"method": "r²SCAN", "program": "dft", "energy_above_hull_meV_per_atom": 92, "magnetic_order": "antiferromagnetic"}, "notes_on_the_results": {"notes": ["In the calculated order, spins are parallel out to 4.65 Å, and opposed in all of the Co–Co pairs at 6.51 Å and in none at 6.57 Å. The real crystal's pattern can be another.", "Spin–orbit coupling is added to the collinear state by second variation. In r²SCAN the spin moments within atomic spheres are Zr ±0.14, Co ±1.40 μB.", "The spins lie in the plane at right angles to c. Along c they cost 0.0349 meV per magnetic atom more, so K = −0.080 MJ/m³, to within about 0.020 from the k-points and how they are summed.", "In meV per magnetic atom, the energy along a less that along c is made of −0.0188 from spin–orbit coupling in second variation with smearing, −0.0089 from removing the smearing and −0.0073 from the dipolar fields between the atoms (without a sample's shape). Half the change in each element's spin–orbit energy is Zr −0.0011, Mo +0.0371, Co −0.0552. That splits what two elements cause together equally between them, and would add up to the first part if second order were exact.", "Orbital moments are means over a site's atoms, projected on orthogonalised (Löwdin) atomic orbitals, in second variation, and positive where parallel to the atom's spin.", "The dipolar part is summed over the spin density of the run without spin–orbit coupling. It leaves out each atom's field on itself, taking an atom to be all the points that lie nearest to it. With touching spheres as the atoms, it would be −0.0060 meV per magnetic atom, in place of −0.0073.", "In its projected form, r²SCAN sees the spin density only along the direction that is being tested, so a tilt of the spins away from that direction has no exchange field.", "The finest k-mesh has 2,904 points. The directions' energies are summed on it by tetrahedra, which have no smearing but converge more slowly with the k-mesh. The density, the spin and orbital moments and the elements' shares have a Gaussian smearing of 0.1 eV. The PAW data and the cutoff, of 561 eV, are the defaults of the DFT code."]}, "run_times": {"this_property": ["r²SCAN single point (8 atoms, 363 k-points, spin-polarised): 42 s on 4 vCPUs (Intel Xeon).", "NumPy and SciPy, dipolar sum over the spin density: 7 s on 4 vCPUs (Intel Xeon).", "r²SCAN single point with force-theorem magnetic anisotropy, continued from the converged state (8 atoms, 363 k-points, 2,904-point k-mesh for the non-self-consistent bands, spin-polarised): 6.0 min on 4 vCPUs (Intel Xeon).", "Together these used 27 vCPU-minutes."]}}